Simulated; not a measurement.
{"formula": "CaMnB2O5", "space_group": "P2_1/c", "property": "Bader charges", "method": {"name": "r²SCAN+U (U = 1.7 eV on Mn), with Bader's analysis of the density", "program": "our DFT code", "known_error": "In our tests on over 100 crystals, our DFT code's and VASP's mean charges of an element differed by 0.01 e in the median, and by about 0.3 e at most, in perchlorates, where our DFT code's match a calculation with all the electrons."}, "notes": ["Sites are numbered by element in the order of the structure's list, and are given only where an element's atoms differ by 0.05 e or more.", "A Bader charge is not an oxidation state: in a salt it's usually smaller, and in an alloy it also counts how the atoms share the space.", "Our own script averages the atoms' charges, and gives any maximum of the density on a bond between two like atoms of a non-metal or metalloid to those atoms.", "The remaining notes are on the crystal's structure and ground state.", "In our tests on oxides of divalent Mn or Ni, the gap in r²SCAN with a U was mostly too narrow, by up to 1.8 eV.", "r²SCAN+U can choose the wrong magnetic order, or give one to a crystal that really has none."], "values": {"mean_charges_e": {"Ca": 1.65, "Mn": 1.57, "B": 2.41, "O": -1.61}, "charges_of_unlike_sites_e": {"O1": -1.66, "O2": -1.6, "O3": -1.6, "O4": -1.59, "O5": -1.6, "O6": -1.59, "O7": -1.6, "O8": -1.6, "O9": -1.59, "O10": -1.65}, "mean_basin_volumes_Å3": {"Ca": 12.1, "Mn": 9.8, "B": 1.5, "O": 14.6}}, "structure": {"cell": {"a": 12.429, "b": 11.401, "c": 5.655, "beta": 102.37}, "sites": [["Ca", "4e", 0.0881, 0.1274, 0.1491], ["Ca", "4e", 0.4066, 0.6178, 0.3753], ["Mn", "4e", 0.2372, 0.6284, 0.7493], ["Mn", "4e", 0.2648, 0.129, 0.7538], ["B", "4e", 0.0104, 0.6193, 0.8506], ["B", "4e", 0.1715, 0.6234, 0.1995], ["B", "4e", 0.3296, 0.1145, 0.2907], ["B", "4e", 0.4918, 0.1254, 0.6285], ["O", "4e", 0.0565, 0.6264, 0.1024], ["O", "4e", 0.0658, 0.5752, 0.6889], ["O", "4e", 0.092, 0.1658, 0.724], ["O", "4e", 0.2138, 0.6952, 0.3879], ["O", "4e", 0.2391, 0.5522, 0.1032], ["O", "4e", 0.2677, 0.19, 0.3935], ["O", "4e", 0.2802, 0.0434, 0.1049], ["O", "4e", 0.408, 0.6774, 0.8095], ["O", "4e", 0.438, 0.0874, 0.7997], ["O", "4e", 0.4445, 0.1117, 0.3778]], "relaxed_in": "r²SCAN+U (U = 1.7 eV on Mn)", "starting_structure": "a calculated one from the Materials Project"}, "ground_state": {"method": "r²SCAN+U", "program": "our DFT code", "energy_above_hull_meV_per_atom": 0, "magnetic_order": "antiferromagnetic"}, "run_times": {"this_property": ["Our DFT code, r²SCAN+U single point with Bader charges (72 atoms, 48 k-points, spin-polarised): 3.8 min on 16 vCPUs (AMD EPYC)."]}}